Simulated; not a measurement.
{"formula": "MnCr2TiO6", "space_group": "R3", "property": "magnetic ground state among collinear orders", "method": {"name": "r²SCAN+U (U = 1.7 eV on Mn, 1 eV on Cr and 1.4 eV on Ti)", "program": "dft", "known_error": "On oxides and halides with a U in our tests, it told rightly whether a magnet has a net moment or is an antiferromagnet in 158 of 184, missed measured ordered moments by 0.3 μB on average, and gave an order to 10 of 11 that really have none. Its competing phases and elements may have used one too. Put on one zero, their energies agreed within 0.13 meV per atom in nine of ten, but about one magnetic run in fifty ended in another state."}, "notes": ["The moments are spins alone, and a site's is that within a sphere whose radius is about 0.4 of its atom's shortest bond.", "A label such as Cr1 counts that element's sites, in the structure's order.", "In our tests on oxides, the gap in r²SCAN with a U missed measured ones by 0.5 eV on average, and was about as often too wide as too narrow."], "caution": "Some of these results are doubtful; see the notes after them.", "values": {"magnetic_order": "ferrimagnetic", "kind_of_order_is_decided_in_this_method": true, "net_moment_μB_per_formula_unit": 1.0, "magnetisation_T": 0.11, "site_moments_μB": {"Mn": -4.06, "Cr1": 2.38, "Cr2": 2.46}, "list_of_orders": [{"order": "the ground state's order (spins opposed in all of the Cr1–Mn pairs at 2.93 Å, all of the Cr2–Mn pairs at 3.02 Å, all of the Cr1–Mn pairs at 3.37 Å, none of the Cr1–Cr2 pairs at 3.71 Å and none at 3.74 Å)", "energy_meV_per_magnetic_atom": -45}, {"order": "spins opposed in none of the Cr1–Mn pairs at 2.93 Å, all of the Cr2–Mn pairs at 3.02 Å, all of the Cr1–Mn pairs at 3.37 Å, all of the Cr1–Cr2 pairs at 3.71 Å and none at 3.74 Å", "energy_meV_per_magnetic_atom": -34}, {"order": "spins opposed in all of the Cr1–Mn pairs at 2.93 Å, 2/3 of the Cr2–Mn pairs at 3.02 Å, 2/3 of the Cr1–Mn pairs at 3.37 Å, 1/3 of the Cr1–Cr2 pairs at 3.71 Å and 2/3 at 3.74 Å", "energy_meV_per_magnetic_atom": -30}, {"order": "spins opposed in all of the Cr1–Mn pairs at 2.93 Å, all of the Cr2–Mn pairs at 3.02 Å, none of the Cr1–Mn pairs at 3.37 Å, none of the Cr1–Cr2 pairs at 3.71 Å and all at 3.74 Å", "energy_meV_per_magnetic_atom": -27}, {"order": "parallel spins", "energy_meV_per_magnetic_atom": 0}]}, "structure": {"cell": {"a": 5.076, "c": 13.759}, "sites": [["Mn", "3a", 0, 0, 0], ["Cr", "3a", 0, 0, 0.2106], ["Cr", "3a", 0, 0, 0.7111], ["Ti", "3a", 0, 0, 0.5091], ["O", "9b", -0.0028, 0.3162, 0.1197], ["O", "9b", 0.0574, 0.6954, 0.2798]], "relaxed_in": "r²SCAN+U (U = 1.7 eV on Mn, 1 eV on Cr and 1.4 eV on Ti)", "starting_structure": "a calculated one from the Alexandria database"}, "ground_state": {"method": "r²SCAN+U", "program": "dft", "energy_above_hull_meV_per_atom": 48}, "notes_on_the_results": {"notes": ["By their coarse meshes of k-points, the list's energies can be several meV off.", "Spins are opposed in all of the Cr1–Mn pairs at 2.90 Å and in all of the Cr2–Mn pairs at 2.99 Å. The pairs that O bridges at over 140° are Cr–O–Cr at 3.73 Å (140°), all parallel.", "This is the lowest state found from 16 collinear starts. The list's distances and energies, per Mn or Cr atom, are from rougher runs with fewer k-points, on the structure relaxed from parallel spins. With the two compared states relaxed and with the full k-points, this state lies 48 meV per Mn or Cr atom below parallel spins. The list leaves out further states, from −24 up."]}}